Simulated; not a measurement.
{"series": "Core levels after adsorption of CHx on bare RuAl(110)", "what_changes": "the number of H", "about": "These values are gathered from the members' own records, and the series may have further members that aren't given here. A pair of members is compared in the methods that have both. The methods disagree on it if two put it in opposite orders, each by more than any stated margin, and it's otherwise too close to tell if one is within that margin. Signs are counted likewise. A percentage is null where the mean size is within the margin. Agreement between methods doesn't show that they're right.", "quantities": [{"quantity": "C 1s binding energy from the Fermi level, in eV", "methods_and_checks": ["Plane-wave PAW DFT in VASP 6.6.1, as the difference of total energies with and without a core hole, corrected on a surface for the hole's periodic images. Each functional takes the same structure, which r²SCAN+rVV10 in our DFT code relaxed, mostly from a learned potential's proposal. Each element's binding energies are tied to one measured line, so the functionals' agreement on their size shows little, and it's their changes between members that test them. The runs have a frozen core, and on our test molecules r²SCAN's 2p shifts of Al, Si, P and S were on average 6 to 7% larger than all-electron PySCF's, by up to 0.6 eV, and some metals' were off by as large a share or more. A small shift whose initial- and final-state parts nearly cancel can be off by a larger one. A member with unlike atoms of an element gives the sort that its note names. Unless the quantity names an element, that atom can be of another element from one member to the next, as the one that binds comes first. Outside metals each face has its own zero, its vacuum level, so a change of binding energy between faces includes that of their potentials, and spectra wouldn't show it as it stands. Members can differ in their site and coverage, and their own records have the known errors."], "members": [{"member": "CH2", "note": "1s of C in CH2, bonded to 2 H, and to 2 Ru and Al of the surface; its sort is unchecked against measurements", "r²SCAN": 283.09, "RPBE": 283.19, "PBEsol": 283.3}, {"member": "CH3", "note": "1s of C in CH3, bonded to 3 H, and to Al and 2 Ru of the surface; its sort is unchecked against measurements", "r²SCAN": 284.09, "RPBE": 284.14, "PBEsol": 284.2}], "agreement": {"margin": 0.1, "all methods": {"on_each_member's_sign": {"agree": 2, "disagree": 0}, "on_each_pair's_order": {"agree": 1, "disagree": 0}}, "RPBE against r²SCAN": {"on_each_member's_sign": {"agree": 2, "disagree": 0}, "on_each_pair's_order": {"agree": 1, "disagree": 0}, "mean_difference": 0.075, "mean_absolute_difference_as_percent_of_the_mean_size": 0.0, "mean_absolute_difference_in_changes_between_members_as_percent_of_their_mean_size": 5.0}, "PBEsol against r²SCAN": {"on_each_member's_sign": {"agree": 2, "disagree": 0}, "on_each_pair's_order": {"agree": 1, "disagree": 0}, "mean_difference": 0.16, "mean_absolute_difference_as_percent_of_the_mean_size": 0.1, "mean_absolute_difference_in_changes_between_members_as_percent_of_their_mean_size": 10.0}}}, {"quantity": "shift from the substrate's own line, of a surface atom that the species has changed, in eV", "methods_and_checks": ["Plane-wave PAW DFT in VASP 6.6.1, as the difference of total energies with and without a core hole, corrected on a surface for the hole's periodic images. Each functional takes the same structure, which r²SCAN+rVV10 in our DFT code relaxed, mostly from a learned potential's proposal. Each element's binding energies are tied to one measured line, so the functionals' agreement on their size shows little, and it's their changes between members that test them. The runs have a frozen core, and on our test molecules r²SCAN's 2p shifts of Al, Si, P and S were on average 6 to 7% larger than all-electron PySCF's, by up to 0.6 eV, and some metals' were off by as large a share or more. A small shift whose initial- and final-state parts nearly cancel can be off by a larger one. A member with unlike atoms of an element gives the sort that its note names. Unless the quantity names an element, that atom can be of another element from one member to the next, as the one that binds comes first. Outside metals each face has its own zero, its vacuum level, so a change of binding energy between faces includes that of their potentials, and spectra wouldn't show it as it stands. Members can differ in their site and coverage, and their own records have the known errors."], "members": [{"member": "CH2", "note": "3d5/2 of surface Ru bonded to 6 Al and 4 Ru, and to C of the species; its sort is unchecked against measurements", "r²SCAN": 0.3, "RPBE": 0.27, "PBEsol": 0.27}, {"member": "CH3", "note": "3d5/2 of surface Ru bonded to 6 Al and 4 Ru, and to C of the species; its sort is unchecked against measurements", "r²SCAN": 0.09, "RPBE": 0.08, "PBEsol": 0.09}], "agreement": {"margin": 0.1, "all methods": {"on_each_member's_sign": {"agree": 1, "disagree": 0, "too_close_to_tell": 1}, "on_each_pair's_order": {"agree": 1, "disagree": 0}}, "RPBE against r²SCAN": {"on_each_member's_sign": {"agree": 1, "disagree": 0, "too_close_to_tell": 1}, "on_each_pair's_order": {"agree": 1, "disagree": 0}, "mean_difference": -0.02, "mean_absolute_difference_as_percent_of_the_mean_size": 10.3, "mean_absolute_difference_in_changes_between_members_as_percent_of_their_mean_size": 9.5}, "PBEsol against r²SCAN": {"on_each_member's_sign": {"agree": 1, "disagree": 0, "too_close_to_tell": 1}, "on_each_pair's_order": {"agree": 1, "disagree": 0}, "mean_difference": -0.015, "mean_absolute_difference_as_percent_of_the_mean_size": 7.7, "mean_absolute_difference_in_changes_between_members_as_percent_of_their_mean_size": 14.3}}}]}